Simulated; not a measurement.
{"formula": "MgCO3", "space_group": "R-3c", "property": "point defect", "of": {"defect": "Li on Mg's site"}, "method": {"name": "r²SCAN supercell at one k-point, searched from several starting structures in PBEsol, corrected for its size, and set against HSE06's band edges", "program": "VASP 6.6.1, with our DFT code for the band edges and the permittivity, and pydefect 0.10.1 for the correction", "known_error": "Twenty-four acceptors' levels were 0.26 eV from measured ones on average, and mostly too deep, and localised holes were up to 0.8 eV too deep; formation energies were 0.5 eV off for Schottky and Frenkel pairs, nearly all in halides, and a like calculation of neutral oxygen vacancies was 0.8 eV off."}, "notes": ["Charges from +3 to −1 were calculated, in a supercell of 110 atoms whose images lie 10.3 Å apart. There, at one mean-value k-point, away from Γ, VASP relaxed 16 defect structures with PBEsol, and then, with r²SCAN, the best at each charge that the defect held. A relaxation stops, often at its first step in the second functional, once it is predicted to gain under 4 meV more in the first or 8 meV in the second, and that gain is counted. One that runs out of steps may have up to 50 meV left. The size correction (after Kumagai and Oba) uses a static permittivity of 5.5 to 7.1 by axis.", "The remaining notes are on the crystal's structure and ground state.", "The gap in r²SCAN is typically 20 to 30% too narrow, by our tests."], "caution": "Some of these results are doubtful; see the notes after them.", "values": {"host_band_gap_eV": 7.16, "stable_charges": [0, -1], "further_charges_may_be_stable": true, "transition_levels": [{"charges": "0/-1", "above_valence_band_eV": 1.87, "below_conduction_band_eV": 5.29, "kind": "hole localised at the defect"}], "formation_energy_with_fermi_level_at_valence_band_top_eV": {"0": 1.31, "-1": 3.18}, "formation_energy_with_fermi_level_in_mid_gap_eV": -0.4, "growth_for_these_energies": {"favours_the_defect": "most", "chemical_potentials_from_elements_at_0_K_eV": {"Li": -3.47, "Mg": -5.86}, "in_equilibrium_with": ["O₂ gas at 1000 K and 1 bar", "solid CO₂ from the Materials Project", "solid Li₂CO₃ from the Materials Project"]}, "unpaired_electrons": {"0": 1, "-1": 0}, "capture_of_a_carrier": {"charge_before": 0, "captures": "electron", "zero_phonon_line_eV": 5.3, "relaxation_energy_eV": 1.33, "mean_phonon_energy_meV": 106, "huang_rhys_factor": 12.6, "classical_barrier_to_nonradiative_capture_eV": 2.95, "emission_peak_if_radiative_eV": 3.96, "emission_width_at_300_K_eV": 0.9}}, "structure": {"cell": {"a": 4.636, "c": 14.949}, "sites": [["Mg", "6b", 0, 0, 0], ["C", "6a", 0, 0, 0.25], ["O", "18e", 0.277, 0, 0.25]], "relaxed_in": "r²SCAN", "starting_structure": "a measured one from the Crystallography Open Database"}, "ground_state": {"method": "r²SCAN", "program": "our DFT code", "energy_above_hull_meV_per_atom": 0, "magnetic_order": "none"}, "notes_on_the_results": {"notes": ["Aligned by the mean electrostatic potential, HSE06's valence-band top lies 0.94 eV below r²SCAN's, and its conduction-band bottom 0.44 eV above r²SCAN's, whose gap is 5.78 eV with the supercell's settings. Unless it is said below, a deep level stays put while those edges move, so its depth changes by that edge's shift.", "At the level (0/−1) the hole is localised on a pair of O that were 2.24 Å apart. Its energy is taken from the orbital that it empties, in the distorted cell with that orbital filled, since r²SCAN would spread it out, and moves with the valence-band top from r²SCAN to HSE06. It isn't known whether the defect can turn positive, since no starting structure put a second hole into the first one's distortion.", "At a charge of −1, it has 6 O at 2.13 to 2.17 Å, where Mg had 6 O at 2.10 Å. At a charge of 0 the defect has the localised hole. It is shared by two O, which close from 2.24 to 2.12 Å and hold 60% and 26% of its orbital.", "At a charge of 0 the defect can capture an electron from the conduction-band bottom, which frees 5.30 eV. The atoms then move, by 1.8 amu^½ Å in mass-weighted distance, and give 1.33 eV to phonons, so the emission peaks at 3.96 eV. Of that relaxation, 0.41 eV is the correction for the cell's size, mostly for the ions' polarisation beyond it. The motion and its forces are only those within the cell. By the forces that set off that motion, the phonons' mean energy is 106 meV, and so the Huang–Rhys factor is 13. That makes the band 0.88 eV wide at half its height in the cold, and 0.90 eV at 300 K. The two states' parabolas cross 2.9 eV up, which is the classical barrier to capture without light. Any error in HSE06's gap passes into these energies. Stiff modes rule the phonons' mean energy, so the Huang–Rhys factor is a lower bound. The electron is taken from its band's edge, though by this method it first traps itself in this crystal, by 1.32 eV, which would lower the zero-phonon line by as much. In our tests in GaN, this method's emission peaks were 0.15 to 0.9 eV too low.", "By this method a hole also traps itself in the perfect crystal, by 0.87 eV, so no more than the rest of its depth binds it to the defect.", "O₂ is taken as no richer than at 1000 K and 1 bar, and all else is at 0 K. With the Fermi level less than 3.98 eV below the conduction-band bottom its energy is below zero, so it would form until it had pushed the Fermi level back.", "Only the nearest neighbours are listed, so longer bonds may be left out. HSE06 often makes so wide a gap too narrow, by a few tenths of an eV or, in the widest, by over 2 eV, so levels may lie further from one edge or both than is given, and one just inside the true gap may be missed. The edges' error also passes into the formation energies of charged states, and of those with a shallow or localised carrier.", "The remaining notes are on the crystal's structure and ground state.", "Learned potentials relaxed some other structures of this formula and put them higher, and DFT didn't calculate them, so one may still be lower."]}, "run_times": {"this_property": ["Our DFT code, r²SCAN single point (10 atoms, 100 k-points): 6 s on 4 vCPUs (AMD EPYC).", "Our DFT code, HSE06 single point with band energies (10 atoms, 4×4×4 k-mesh, bands at 4 k-points): 15 s on 16 vCPUs (AMD EPYC).", "Our DFT code, r²SCAN single point with band energies (10 atoms, 200 k-points, bands at 4 k-points): 4 s on 4 vCPUs (AMD EPYC).", "Our DFT code, r²SCAN DFPT Γ-point phonons, permittivity and Born charges with their ground state (10 atoms, 100 k-points, further k-points of its own for the field's response): 9 s on 16 vCPUs (AMD EPYC).", "pydefect, finite-size charge corrections, 23 runs: 2 to 5 s each on 4 vCPUs (AMD EPYC), summing to 67 s.", "Its runs, timed or not, include those on the perfect crystal, and any on an element, but not those behind its hull of competing phases."]}}